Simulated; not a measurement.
{"formula": "RbAuZrTe3", "space_group": "P2_1/m", "property": "electric field gradients and quadrupole couplings", "method": {"name": "r²SCAN+rVV10", "program": "dft", "known_error": "These runs use's own PAW data, which differ from the ground state's."}, "notes": ["The gradients are for atoms at rest. Vzz is the tensor's principal value of largest size. A coupling is the size of eQVzz/h, for the isotope's tabulated quadrupole moment Q (Stone, IAEA, INDC(NDS)-0833, 2021). A site's number counts its element's sites in the structure's order.", "Spin–orbit coupling is left out, which can move the gradients at and beside Au and Te. In our tests it moved some heavy elements' by next to nothing, and Bi's in Bi₂Se₃ by over half.", "The remaining notes are on the crystal's structure and ground state.", "The ground state's two gaps alone don't show whether spin–orbit coupling has inverted the bands.", "Without spin–orbit coupling, a narrow gap in r²SCAN+rVV10 of a compound of Sb, Te, Hg or Tl can be too wide as well as too narrow."], "structure": {"cell": {"a": 8.987, "b": 4.203, "c": 10.866, "beta": 112.52}, "sites": [["Rb", "2e", 0.239, 0.25, 0.2134], ["Au", "2e", 0.4159, 0.25, 0.8898], ["Zr", "2e", 0.7974, 0.25, 0.3281], ["Te", "2e", 0.4114, 0.25, 0.6384], ["Te", "2e", 0.7609, 0.25, 0.0576], ["Te", "2e", 0.9544, 0.25, 0.6262]], "relaxed_in": "r²SCAN+rVV10", "starting_structure": "a calculated one from the Alexandria database"}, "values": {"sites": {"Rb": {"Vzz_1e21_V_per_m2": -2.03, "asymmetry": 0.44, "isotope": "87Rb", "quadrupole_coupling_size_MHz": 6.56, "highest_NQR_line_MHz": 3.38}, "Au": {"Vzz_1e21_V_per_m2": 5.03, "asymmetry": 0.51, "Vzz_axis": "at 56° to its shortest bond (to Te)", "isotope": "197Au", "quadrupole_coupling_size_MHz": 66.5, "highest_NQR_line_MHz": 34.7}, "Zr": {"Vzz_1e21_V_per_m2": -5.01, "asymmetry": 0.18, "isotope": "91Zr", "quadrupole_coupling_size_MHz": 21.3, "highest_NQR_line_MHz": 6.35}, "Te1": {"Vzz_1e21_V_per_m2": 32.2, "asymmetry": 0.23}, "Te2": {"Vzz_1e21_V_per_m2": -25.8, "asymmetry": 0.73}, "Te3": {"Vzz_1e21_V_per_m2": -8.09, "asymmetry": 0.27}}}, "ground_state": {"method": "r²SCAN+rVV10", "program": "dft", "energy_above_hull_meV_per_atom": 0, "magnetic_order": "none"}, "notes_on_the_results": {"notes": ["By Löwdin's projections in the DFT code, Au's d orbitals hold 9.74 electrons, and dxy + dx²−y² − (dxz + dyz)/2 − dz² is 0.00, with z along the axis of Vzz. These counts move charge from anions to cations, so they compare only between sites with like neighbours, and to about 0.03 electron. A positive imbalance makes Vzz more positive, but uneven p orbitals, which aren't counted, often outweigh it.", "The gradient at Au is less sure than the known error says. Those of linear gold(I) were 11 to 38% too small, and those of square-planar gold(III) up to 1.9 mm/s off, most of all where the measured one is near zero."]}, "run_times": {"this_property": ["r²SCAN+rVV10 single point with electric field gradients (12 atoms, 120 k-points): 22 s on 4 vCPUs (Intel Xeon).", "r²SCAN+rVV10 single point (12 atoms, 120 k-points): 15 s on 16 vCPUs (AMD EPYC).", "Together these used 5.5 vCPU-minutes."]}}